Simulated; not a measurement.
{"material": "amorphous In₆₄Ge₃₀Sn₆ oxide", "nominal_atomic_percent": {"Ge": 11.19, "In": 23.88, "O": 62.69, "Sn": 2.24}, "how_its_cells_were_made": "The learned potential PET-MAD-S 1.6 cooled 6 melts of about 100 atoms (starting temperature 3500 to 3900 K) at 77 to 86 K/ps, with its pressure corrected to DFT's, to 45% of their starting temperature, and then to 300 K in a few ps. VASP, in r²SCAN+rVV10 without spin, then relaxed each glass's atoms and volume at 0 K. Springs kept the hot anions from pairing. So fast a quench leaves more disorder than a real glass has, and the composition may really crystallise or unmix.", "cell": "Number 5 of 6. One cell's values scatter about the glass's.", "atoms_in_the_cell": {"Ge": 11, "In": 24, "O": 62, "Sn": 2}, "structure": {"method": "A learned potential's quench, last relaxed in r²SCAN+rVV10 by our DFT code.", "cubic_cell_side_angstrom": 10.884, "positions_angstrom": {"Ge": [[7.77, 5.79, 5.89], [8.16, 1.02, 3.43], [5.53, 7.44, 8.06], [4.07, 0.17, 4.22], [0.96, 10.08, 2.09], [1.27, 3.78, 9.22], [1.2, 6.61, 5.86], [0.97, 2.46, 1.47], [6.37, 8.06, 10.86], [4.21, 4.93, 9.26], [10.06, 9.83, 7.74]], "In": [[7.7, 4.67, 9.08], [9.36, 3.96, 0.89], [10.27, 5.33, 3.69], [3.25, 8.06, 3.52], [7.18, 0.37, 6.33], [10.5, 6.73, 8.88], [1.95, 0.53, 9.45], [7.17, 3.88, 3.59], [8.76, 10.04, 0.9], [3.98, 2.78, 1.38], [4.45, 10.32, 1.3], [5.28, 0.18, 9.32], [3.5, 10.11, 6.86], [2.91, 8.27, 9.7], [7.04, 1.82, 0.71], [10.15, 3.67, 6.68], [4.91, 5.95, 1.73], [2.1, 3.23, 4.62], [4.68, 2.55, 7.16], [4.59, 5.67, 5.38], [6.7, 8.31, 3.68], [8.86, 6.93, 1.31], [1.51, 5.98, 1.01], [0.66, 0.47, 4.78]], "O": [[2.93, 3.91, 8.61], [10.7, 7.18, 4.88], [6.0, 6.86, 6.52], [0.23, 4.75, 8.22], [8.21, 2.48, 2.39], [8.1, 7.05, 4.74], [5.06, 0.37, 5.7], [7.32, 0.11, 2.16], [0.96, 0.94, 2.53], [3.98, 6.57, 8.52], [8.19, 0.63, 10.35], [2.34, 3.33, 2.52], [9.4, 8.32, 8.14], [10.32, 2.12, 0.29], [0.91, 4.92, 5.27], [5.43, 3.99, 2.41], [4.54, 7.7, 0.18], [9.59, 0.2, 3.9], [10.76, 6.56, 2.07], [6.27, 1.38, 7.92], [5.13, 6.86, 3.75], [8.68, 8.61, 2.72], [5.11, 9.14, 8.03], [2.67, 1.2, 4.92], [3.8, 3.79, 5.76], [7.32, 1.81, 4.75], [10.81, 10.69, 9.13], [3.48, 10.25, 10.34], [7.49, 3.67, 10.84], [10.77, 3.6, 2.4], [10.73, 9.81, 6.1], [6.56, 6.94, 9.39], [8.48, 5.69, 7.47], [2.57, 9.38, 1.92], [8.9, 3.03, 8.27], [8.97, 4.5, 5.15], [1.3, 7.12, 10.21], [3.08, 9.65, 4.89], [2.11, 9.55, 8.22], [5.0, 9.52, 3.22], [6.1, 9.83, 10.88], [4.09, 4.76, 0.1], [10.79, 9.77, 0.78], [3.59, 1.02, 8.1], [4.3, 1.04, 2.7], [5.12, 1.5, 0.15], [9.28, 5.68, 10.38], [1.12, 7.12, 7.45], [0.34, 2.36, 5.52], [8.45, 5.18, 2.47], [2.85, 6.89, 5.29], [0.75, 2.18, 8.7], [2.94, 6.35, 2.36], [6.46, 4.67, 5.37], [8.21, 8.34, 10.79], [2.24, 1.84, 0.31], [1.06, 4.2, 0.02], [6.64, 7.15, 1.52], [7.71, 9.61, 5.13], [0.59, 9.42, 3.68], [8.9, 0.3, 7.57], [5.59, 4.24, 8.41]], "Sn": [[9.61, 8.89, 4.53], [9.64, 1.48, 9.28]]}}, "density": {"method": "The volume that VASP's r²SCAN+rVV10 gave after the learned potential's quench.", "known_error": "It was 4% from the measured density (root mean square) in 45 oxide glasses and dense films.", "g_per_cm3": 6.16}, "thermal_conductivity": {"method": "Calculated by the harmonic theory of Allen and Feldman, in r²SCAN+rVV10 without spin, by our plane-wave PAW DFT code. That relaxed the cell's atoms again at its volume, to 0.003 eV/Å, and found its force constants by perturbation theory, at 500 eV and Γ. They were interpolated to 4×4×4 wavevectors, with the long-ranged forces of the Born charges. A mode's diffusivity sums its couplings to the others by the heat flux, and we gave that sum's delta function a Gaussian's standard deviation of 1.1 meV, which is four spacings of the lower half of the modes. The modes have Bose–Einstein statistics, and the structure is frozen at every temperature. Anharmonicity, the long free paths of sound waves, any electrons' heat and a film's interfaces are left out.", "known_error": "It usually reads low, and it failed its check on films. For about 55 bulk oxide glasses at room temperature, it gave a median 0.8 of the measured value, and 0.65 to 1.1 for eight in ten. About a quarter of those were measured as diffusivities, which we multiplied by our own heat capacities. For 19 oxide and nitride films the median was 0.8 too, but that range was 0.5 to 1.6, and it predicted the changes between one laboratory's films no better than assuming none. In–Zn and In–Ga–Zn oxides read 0.45 to 0.75, and no oxide of Hf or Zr could be checked. Other temperatures are nearly unchecked, and the cold values can be much lower still, as Si₃N₄'s was at 100 K.", "at_300_k_w_per_m_k": 0.709, "along_x_y_and_z_at_300_k_w_per_m_k": [0.715, 0.714, 0.7], "by_temperature_w_per_m_k": {"100 K": 0.414, "150 K": 0.535, "200 K": 0.616, "250 K": 0.671, "300 K": 0.709, "400 K": 0.757, "500 K": 0.782, "600 K": 0.798}}, "dielectric_response": {"method": "Perturbation theory in r²SCAN+rVV10 by our DFT code, on a shifted 2×2×2 mesh, with the ions' part from the harmonic modes at Γ. One soft mode can dominate that part in a cell.", "known_error": "These weren't themselves checked against measurements. In 356 oxide cells both constants were a median 2% above those of a method in VASP, whose static constant erred by about 25% against measured oxides. That one was 1.6 to 1.8 times too high for five of nine films with much La or Zr, and only 0.4 to 0.6 of the four highest measured constants, those of Nb₂O₅, SrTa₂O₆, LaLuO₃ and a bismuth borate.", "electronic_dielectric_constant": 4.04, "static_dielectric_constant": 13.8, "mean_born_charges_e": {"Ge": 3.44, "In": 3.28, "O": -2.02, "Sn": 4.22}}, "run_times": ["r²SCAN+rVV10 relaxation, perturbation theory with a field and Allen–Feldman sums in our DFT code (99 atoms): 769 s on 16 vCPUs (AMD EPYC)."]}